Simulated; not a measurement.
{"formula": "Cu3Al", "space_group": "I4/mmm", "property": "surface energy and work function", "of": {"face": "(1 1 2)", "termination": "Cu3Al, with Cu3Al at 2.10 Å beneath it as cut"}, "method": {"name": "r²SCAN on a slab", "program": "dft", "known_error": "In our r²SCAN tests, work functions were 0.2 eV too low on average and up to 0.7 (37 faces of 16 crystals), and five elements' mean surface energies within 21% of measurement; compounds' are untested."}, "notes": ["The surface stress is rough: in our test on one face of a metal, it went from 0.8 to 1.9 N/m with the mesh and the thickness.", "The cut breaks 26.2 Cu–Al (2.56 to 2.58 Å) and 26.2 Cu–Cu (2.56 to 2.58 Å) bonds per nm², for the two new faces together.", "The slab is bare and stoichiometric. A learned potential (PET-OMat) chose its cut and starting positions, from which r²SCAN relaxed it. A reconstruction may have been missed, and no other thickness was tried."], "values": {"surface_energy_J_per_m2": 1.49, "work_function_eV": 4.88, "tensile_surface_stress_averaged_over_directions_N_per_m": 2.5, "outer_atoms_move_out_from_slab_middle_A": {"Cu": -0.02, "Al": 0.07}}, "structure": {"cell": {"a": 3.622, "c": 7.348}, "sites": [["Cu", "2a", 0, 0, 0], ["Cu", "4d", 0, 0.5, 0.25], ["Al", "2b", 0, 0, 0.5]], "relaxed_in": "r²SCAN", "starting_structure": "a calculated one from the Alexandria database", "slab": {"atoms": 28, "thickness_A": 14.7, "surface_cell": {"a": 4.48, "b": 5.12, "gamma": 90.0}}}, "ground_state": {"method": "r²SCAN", "program": "dft", "energy_above_hull_meV_per_atom": 2, "magnetic_order": "none"}, "run_times": {"this_property": ["The learned potential PET-OMat, first guess at the structure, which DFT may not use (4 atoms): 9 s on 4 vCPUs (AMD EPYC).", "The learned potential PET-OMat, screening and relaxations of candidate slabs, 3 runs (at most 112 atoms): from 26 s (1 face) to 1.9 min (13 faces) on 16 vCPUs, summing to 2.8 min.", "r²SCAN relaxation in a fixed cell, 4 runs (cell with vacuum, 4 steps): from 13 s (16 atoms, 100 k-points) to 72 s (40 atoms, 54 k-points) on 16 vCPUs (AMD EPYC), summing to 2.5 min.", "r²SCAN single point, 4 runs: from 28 s (8 atoms, 2,080 k-points) to 70 s (40 atoms, 104 k-points, cell with vacuum) on 16 vCPUs (AMD EPYC), summing to 2.9 min.", "r²SCAN single point, 4 runs: from 30 s (4 atoms, 4,050 k-points) to 57 s (4 atoms, 4,433 k-points) on 4 vCPUs (AMD EPYC), summing to 2.7 min.", "Together these used 2.4 vCPU-hours.", "These runs were for 4 cuts of its faces together."]}}